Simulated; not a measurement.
{"step": "CH2CH* → CH2* + CH*", "face": "CoSi₂(111)", "about": "Part of a network of reactions for the thermal atomic layer deposition of CoSi2 on itself. The slab was cut from the crystal at rev-vdW-DF2's lattice (a = 5.349 Å), and is 10.7 Å thick, with its lowest 50% of atoms held and Si outermost. In rev-vdW-DF2 it had the lowest surface energy of 18 endings of 9 low-index faces that aren't polar, each in its smallest cell, at chemical potentials midway between those of the film's equilibria with its two neighbouring solids. In rev-vdW-DF2's tests of this slab with Cl, CO and an adatom, a finer k-mesh than the energies' moved an energy of adsorption by up to 0.02 eV (1.6%), a wider cell (where the site was the same) by 0.01 eV (1.2%), and more held layers by 0.09 eV (7.5%), where the percentages are of those energies' mean size.", "method": "Plane-wave PAW DFT in our DFT code. rev-vdW-DF2 made the structures and vibrations, from starts that learned potentials proposed, and r²SCAN+rVV10, optB88-vdW and RPBE are single points on those structures. optB88-vdW is close kin to rev-vdW-DF2, so their agreement shows little, and RPBE has no dispersion, so it binds large fragments too weakly. A star marks what is adsorbed. Each fragment is alone in its cell on a clean face, where a film that grows is crowded and rough. Energies are electronic, with no zero-point energy unless they say so. The slab is Co36Si72, with its lowest 54 atoms held, in a cell of 1.12 nm² by 27.5 Å, with a dipole correction. Its k-mesh is 2×2 shifted for structures and 3×3 shifted for energies, which are extrapolated from a Gaussian smearing of 0.2 eV. Each energy had a search for lower electronic states. rev-vdW-DF2's also tested for a magnet, and the other methods have spin only where it found one. Wavenumbers are with the slab held still, so by the reduced mass the stretch of a bond to one of its atoms is too low, by up to about half where that atom is much the lighter. Reactants and products are each at their lowest found, and apart, from runs that aren't among those timed here. Atoms count as bonded within 1.22 times the sum of their covalent radii plus 0.1 Å, and hollows of different stacking aren't told apart.", "search": "The learned potential PET-MAD began 18 scans and 40 guesses with the bonds half made, and refined the lowest, which it also tried at 24 other places. Another learned potential climbed from 32 copies of the lowest tops. DFT tried 3 of the lowest paths, and a lower one may exist. Moves between sites and conformers are taken to be faster than the step. One calculator jumped between all these structures, which is the likely cause of any warning on its trajectory's energy.", "known_errors": ["Against 15 barriers of small molecules on Ru, Rh, Ir and NiAl, derived from measurements (three are those of functionals that match molecular beams, one of them RPBE), the mean absolute error was 0.41 eV (46% of the mean size) in rev-vdW-DF2, 0.50 (55%) in r²SCAN+rVV10, 0.35 (39%) in optB88-vdW and 0.16 (18%) in RPBE. On average rev-vdW-DF2 put the 7 from the gas 0.56 eV (77%) too low, the 5 splittings on the surface 0.29 eV (31%) too low and the 3 recombinations 0.28 eV (22%) too high. In rev-vdW-DF2, 29 differences between them of over 0.2 eV (0.87 on average) were 58% off, and 86% had the right sign. So rev-vdW-DF2 missed our pass mark (0.2 eV and 25%, with differences under 50% off and 85% right in sign). RPBE met it. Trends between faces are barely tested. No measured case had a halogen, a precursor or a large ligand, or was on Mo or a silicide.", "A random 162 steps were searched again on PET-MAD alone, about three times as hard and from another seed. In rev-vdW-DF2 its top was over 0.1 eV lower (about 14% of a typical barrier) in 24, and that much higher in 11. Only 10 of the lower ones were converged saddles that lead to the products, and those were at most 0.5 eV lower.", "As a test of the program alone, VASP made r²SCAN+rVV10 single points on the same structures for 1099 steps of smaller fragments without spin. Its barriers differed from our DFT code's by a mean 0.004 eV (0.6% of their mean size), and by at most 0.03."], "outcome": "The top is a saddle that was converged on DFT's forces, with a negative curvature along its mode. DFT relaxations from its two sides gave the structures before and after it. Those could stop at 0.05 eV/Å, so either may be a shelf and no true minimum.", "top_above_the_reactants_eV": {"rev-vdW-DF2": 1.66, "r²SCAN+rVV10": 1.73, "optB88-vdW": 1.63, "RPBE": 1.73, "range": "0.10 eV, 6% of their mean size (0.10 eV without RPBE)"}, "reaction_energy_eV": {"rev-vdW-DF2": 0.95, "r²SCAN+rVV10": 0.92, "optB88-vdW": 0.96, "RPBE": 1.04, "range": "0.12 eV, 12% of their mean size (0.04 eV without RPBE)", "signs": "agree"}, "rates": {"about": "By transition-state theory, at kT/h over the highest in free energy of the top and the two sides, with no tunnelling, diffusion or count of equivalent paths. Where two fragments meet, a constant is per site, and is to be multiplied by both coverages. The adsorbate's atoms vibrate harmonically on a rigid slab, with imaginary modes and those under 50 cm⁻¹ raised to that, which understates the entropy of what is loosely bound.", "°C": [200, 300, 400], "forward": {"rev-vdW-DF2_zero_point_change_to_the_top_eV": -0.09, "rev-vdW-DF2_prefactor_over_the_top_at_300_°C_per_s": "7.5e+12", "log10_rate_constant_per_s": {"rev-vdW-DF2": [-3.9, -0.9, 1.2], "r²SCAN+rVV10": [-4.7, -1.6, 0.6], "optB88-vdW": [-3.6, -0.7, 1.4], "RPBE": [-4.7, -1.6, 0.6], "range": [1.1, 0.9, 0.8], "range_without_RPBE": [1.1, 0.9, 0.8]}}, "backward": {"rev-vdW-DF2_zero_point_change_to_the_top_eV": -0.02, "rev-vdW-DF2_prefactor_over_the_top_at_300_°C_per_s": "5.6e+12", "log10_rate_constant_per_s": {"rev-vdW-DF2": [5.4, 6.7, 7.7], "r²SCAN+rVV10": [4.2, 5.8, 6.8], "optB88-vdW": [5.8, 7.1, 7.9], "RPBE": [5.5, 6.8, 7.7], "range": [1.6, 1.3, 1.1], "range_without_RPBE": [1.6, 1.3, 1.1]}}}, "in_rev-vdW-DF2": {"apart": {"CH2CH*": "C to 1 Co and 1 Si (×2)", "CH2*": "C to 1 Co and 1 Si", "CH*": "C to 2 Co and 2 Si"}, "along_the_path": {"before": {"eV_against_the_top_on_the_structures_mesh": -1.68, "parting_C1–C3_Å": 1.44, "bonded": "C to 1 Co and 1 Si (×2)"}, "top": {"eV_against_the_top_on_the_structures_mesh": 0.0, "parting_C1–C3_Å": 2.35, "bonded": "C to 1 Co and 1 Si (×2)"}, "after": {"eV_against_the_top_on_the_structures_mesh": -0.57, "parting_C1–C3_Å": 3.04, "bonded": "C to 2 Co and 2 Si; C to 1 Co and 1 Si"}}, "at_the_top": {"bonds_to_the_slab_Å": {"C1–Si(s)": [1.77], "C1–Co(s)": [1.88], "C3–Si(s)": [1.84], "C3–Co(s)": [2.1]}, "own_bonds_Å": {"C1–H2": 1.09, "C3–H4": 1.1, "C3–H5": 1.1}, "bader_charge_e": -1.74, "bader_charges_e": {"C1": -1.05, "H2": 0.09, "C3": -0.86, "H4": 0.04, "H5": 0.04}, "work_function_eV": {"clean": 5.15, "with_it": 4.76}, "d_band_centre_of_the_bonded_atoms_when_clean_eV": -1.26, "largest_move_of_a_slab_atom_Å": 0.46, "wavenumbers_cm-1": "260i 168 333 444 578 653 700 703 800 860 875 1340 2975 3057 3073", "structure_Å": "C1 0.00 0.00 0.90; H2 0.72 -0.09 1.72; C3 -1.55 -1.70 1.38; H4 -1.96 -0.89 1.99; H5 -0.96 -2.42 1.97; Co(s) -0.64 -1.16 -0.43; Si(s) -0.91 1.35 0.21; Si(s) -2.67 -2.33 0.06"}}, "run_times": ["a search for a fragment's poses with the learned potential PET-MAD (113 atoms): 248 s on 16 vCPUs (AMD EPYC).", "a search for a step's saddles with the learned potential PET-MAD (113 atoms): 1,130 s on 16 vCPUs (AMD EPYC).", "rev-vdW-DF2 search for a saddle and its ends in our DFT code, with the learned potential PET-MAD choosing the steps (113 atoms): 1,175 s on 16 vCPUs (AMD EPYC).", "rev-vdW-DF2 relaxation of a slab in our DFT code (108 atoms): 32 s on 16 vCPUs (AMD EPYC).", "rev-vdW-DF2 single point on a slab in our DFT code, with a search for lower electronic states, 3 runs (108 to 113 atoms): 19 to 458 s each on 16 vCPUs (AMD EPYC).", "r²SCAN+rVV10 single point on a slab in our DFT code, with a search for lower electronic states, 2 runs (108 to 113 atoms): 115 to 218 s each on 16 vCPUs (AMD EPYC).", "optB88-vdW single point on a slab in our DFT code, with a search for lower electronic states, 2 runs (108 to 113 atoms): 45 to 103 s each on 16 vCPUs (AMD EPYC).", "RPBE single point on a slab in our DFT code, with a search for lower electronic states, 2 runs (108 to 113 atoms): 34 to 55 s each on 16 vCPUs (AMD EPYC).", "searches for saddles and their ends with a learned potential, and not DFT (113 atoms): 23 s on one shared H100.", "rev-vdW-DF2 force constants of an adsorbate by finite differences in our DFT code (113 atoms): 709 s on 16 vCPUs (AMD EPYC)."]}